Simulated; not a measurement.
{"formula": "Fe6OF11", "space_group": "Cm", "property": "a calculation that gave no result", "of": {"calculation": "magnetocrystalline anisotropy", "settings": {"functional": "r2SCAN", "self-consistent": false}}, "method": {"name": "magnetocrystalline anisotropy, for the crystal as relaxed in r²SCAN+U (U = 2.5 eV on Fe)", "program": "dft"}, "notes": ["The remaining notes are on the crystal's structure and ground state.", "In our tests on five chlorides and bromides, the gap in r²SCAN with a U was up to 1.5 eV too narrow. We have tested no fluoride, whose gap may be several eV too narrow.", "r²SCAN+U can choose the wrong magnetic order, or give one to a crystal that really has none."], "structure": {"cell": {"a": 9.286, "b": 6.693, "c": 7.378, "beta": 109.35}, "sites": [["Fe", "2a", 0, 0, 0], ["Fe", "2a", 0.003, 0, 0.4813], ["Fe", "2a", 0.3074, 0, 0.3239], ["Fe", "2a", 0.3319, 0, 0.8219], ["Fe", "2a", 0.6607, 0, 0.1573], ["Fe", "2a", 0.6655, 0, 0.6528], ["O", "2a", 0.1054, 0, 0.2953], ["F", "2a", 0.2475, 0, 0.0373], ["F", "2a", 0.4206, 0, 0.6074], ["F", "2a", 0.5454, 0, 0.3462], ["F", "2a", 0.7645, 0, 0.9587], ["F", "2a", 0.9001, 0, 0.6871], ["F", "4b", 0.0005, 0.2993, 0.9796], ["F", "4b", 0.1649, 0.2042, 0.6651], ["F", "4b", 0.3274, 0.2958, 0.3244]], "relaxed_in": "r²SCAN+U (U = 2.5 eV on Fe)", "starting_structure": "a calculated one from the Alexandria database"}, "ground_state": {"method": "r²SCAN+U", "program": "dft", "energy_above_hull_meV_per_atom": 24, "magnetic_order": "ferrimagnetic"}, "notes_on_the_results": {"notes": ["The anisotropy is not settled, since the spins' response to spin–orbit coupling comes out unstable. An unstable response may be the method's fault, or the calculated collinear order may be no minimum."]}, "run_times": {"this_calculation": ["r²SCAN single point with force-theorem magnetic anisotropy, stopped by an error, 3 runs (18 atoms, 48 k-points, spin-polarised): 51 s to 2.8 min each on 16 vCPUs (AMD EPYC), summing to 4.8 min."]}}